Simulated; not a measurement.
{"formula": "CeRhPb", "space_group": "P-62m", "property": "a calculation that gave no result", "of": {"calculation": "small strains"}, "method": {"name": "small strains, for the crystal as relaxed in r²SCAN", "program": "The DFT code for the ground state"}, "notes": ["The remaining notes are on the crystal's structure and ground state.", "r²SCAN leaves the 4f electron of trivalent Ce at the Fermi level, which can make an insulator a metal. A partly filled 4f shell has several states in r²SCAN, and a calculation can end in one that is up to 0.1 eV per atom above the lowest.", "r²SCAN can give a metal moments that are too large, or that the real one lacks, and can choose the wrong order."], "caution": "The crystal's structure or ground state is in some doubt; see the notes after the results.", "structure": {"cell": {"a": 7.748, "c": 3.991}, "sites": [["Ce", "3f", 0.411, 0, 0], ["Rh", "1a", 0, 0, 0], ["Rh", "2d", "1/3", "2/3", 0.5], ["Pb", "3g", 0.7417, 0, 0.5]], "relaxed_in": "r²SCAN", "starting_structure": "a calculated one from the Materials Project"}, "ground_state": {"method": "r²SCAN", "program": "dft", "energy_above_hull_meV_per_atom": 0, "magnetic_order": "antiferromagnetic", "kind_of_order_is_decided_in_this_method": false}, "notes_on_the_results": {"notes": ["A strained cell's electrons did not reach self-consistency.", "The remaining notes are on the crystal's structure and ground state.", "Learned potentials relaxed some other structures of this formula and put them higher, and DFT didn't calculate them, so one may still be lower.", "The magnetic order is undecided, since the lowest states are too close to rank with confidence."]}, "run_times": {"this_calculation": ["r²SCAN relaxation in a fixed cell for the elastic constants, with its SCF unconverged, 7 runs (18 atoms, 288 k-points, spin-polarised): 8.7 to 25 min each on 16 vCPUs (AMD EPYC), summing to 1.9 h."]}}